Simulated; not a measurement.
{"formula": "Ba4InReO8", "space_group": "Cmmm", "property": "electric field gradients and quadrupole couplings", "method": {"name": "r²SCAN", "program": "dft", "known_error": "In our tests on 74 crystals, none a known magnet or with a U, 83 quadrupole couplings lay typically 10% from the measured ones, but small ones can be far off, and in four salts with nearly degenerate d orbitals Fe's Mössbauer splittings were mostly 1.6 to 3 times too large."}, "notes": ["The gradients are for atoms at rest. Vzz is the tensor's principal value of largest size. A coupling is the size of eQVzz/h, for the isotope's tabulated quadrupole moment Q (Stone, IAEA, INDC(NDS)-0833, 2021). A site's number counts its element's sites in the structure's order. The gradients are calculated with harder PAW data than usual, which can change the gradients at elements other than Re by about a tenth.", "Spin–orbit coupling is left out, which can move the gradients at and beside In and Re. In our tests it moved some heavy elements' by next to nothing, and Bi's in Bi₂Se₃ by over half.", "The gradients are those of the magnetic state, whose order, uneven filling of the orbitals or slight distortion can give a site a gradient or an asymmetry that the structure's symmetry forbids. Where it makes a site's atoms differ, the largest is given. An NQR line leaves out the hyperfine field of that order, which would split it.", "The remaining notes are on the crystal's structure and ground state.", "The magnetic orders were compared without spin–orbit coupling, which is strong on Re, and can change which is lowest.", "r²SCAN can choose the wrong magnetic order, or give one to a crystal that really has none."], "caution": "The crystal's structure or ground state is in some doubt; see the notes after the results.", "structure": {"cell": {"a": 5.915, "b": 13.227, "c": 5.863}, "sites": [["Ba", "4i", 0, 0.3559, 0], ["Ba", "4j", 0, 0.1443, 0.5], ["In", "2a", 0, 0, 0], ["Re", "2c", 0.5, 0, 0.5], ["O", "4i", 0, 0.1609, 0], ["O", "4j", 0, 0.351, 0.5], ["O", "8o", 0.2576, 0, 0.2679]], "relaxed_in": "r²SCAN", "starting_structure": "a calculated one, made by putting other elements into a structure from the Materials Project or the Crystallography Open Database and relaxing it with the learned potential PET-OMat"}, "values": {"sites": {"Ba1": {"Vzz_1e21_V_per_m2": -6.95, "asymmetry": 0.0, "isotope": "137Ba", "quadrupole_coupling_size_MHz": 39.7, "highest_NQR_line_MHz": 19.8}, "Ba2": {"Vzz_1e21_V_per_m2": 5.59, "asymmetry": 0.56, "isotope": "137Ba", "quadrupole_coupling_size_MHz": 31.9, "highest_NQR_line_MHz": 16.8}, "In": {"Vzz_1e21_V_per_m2": -15.1, "asymmetry": 0.05, "isotope": "115In", "quadrupole_coupling_size_MHz": 282, "highest_NQR_line_MHz": 46.9}, "Re": {"Vzz_1e21_V_per_m2": -26.5, "asymmetry": 0.39, "Vzz_axis": "along c", "isotope": "187Re", "quadrupole_coupling_size_MHz": 1243, "highest_NQR_line_MHz": 362}, "O1": {"Vzz_1e21_V_per_m2": 3.8, "asymmetry": 0.06, "isotope": "17O", "quadrupole_coupling_size_MHz": 2.35, "highest_NQR_line_MHz": 0.705}, "O2": {"Vzz_1e21_V_per_m2": -3.53, "asymmetry": 0.29, "isotope": "17O", "quadrupole_coupling_size_MHz": 2.19, "highest_NQR_line_MHz": 0.645}, "O3": {"Vzz_1e21_V_per_m2": 6.21, "asymmetry": 0.23, "isotope": "17O", "quadrupole_coupling_size_MHz": 3.84, "highest_NQR_line_MHz": 1.14}}}, "ground_state": {"method": "r²SCAN", "program": "dft", "energy_above_hull_meV_per_atom": 0, "magnetic_order": "antiferromagnetic"}, "notes_on_the_results": {"notes": ["By Löwdin's projections, Re's d orbitals hold 4.81 electrons, and dxy + dx²−y² − (dxz + dyz)/2 − dz² is −0.49, with z along the axis of Vzz. These counts move charge from anions to cations, so they compare only between sites with like neighbours, and to about 0.03 electron. A positive imbalance makes Vzz more positive, but uneven p orbitals, which aren't counted, often outweigh it.", "The remaining notes are on the crystal's structure and ground state.", "Without a U, the gap in r²SCAN of a compound with moments on an open d shell can be several times too narrow."]}, "run_times": {"this_property": ["r²SCAN single point with electric field gradients (28 atoms, 200 k-points, spin-polarised, 800 eV cutoff): 2.2 min on 16 vCPUs (AMD EPYC).", "r²SCAN single point (28 atoms, 200 k-points, spin-polarised): 3.2 min on 16 vCPUs (Intel Xeon).", "Together these used 88 vCPU-minutes."]}}